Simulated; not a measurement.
{"formula": "NaCr5Se8", "space_group": "C2/m", "property": "orbital make-up of the electronic states", "method": {"name": "r²SCAN, with Löwdin's projections of the states", "program": "our DFT code", "known_error": "In our tests on 61 crystals, our DFT code and VASP agreed within 0.05 eV on a centre and 1 point on a share nine times in ten, but another choice of orbitals often changes a share by 10 to 60% of itself, and typically moves a centre by 0.1 eV, or by 0.3 for an early metal's d and 0.7 for a metal's p."}, "notes": ["Our DFT code projects the states on free atoms' orbitals, made orthogonal by Löwdin's method, and our own script averages over energy, so counts and shares are approximate.", "A shell's centre is the mean energy of the middle 80% of its filled states, over all its element's atoms, and its marks are the means around their 10% and 90% points. Its count includes its share of the bonds, so a formally empty shell has one too.", "Energies are from the valence-band top, and states are counted down to −17 eV. A shell may have gaps between its marks, so its centre is a mean and needn't be a level. Weight in a distant band can pull a mark far out, and the centre too.", "The shares of the highest filled and the lowest empty state are means over any states that are degenerate with them. Those within 0.3 eV can differ, since a flatter band nearby can outweigh that state.", "The rest of the states lies in shells that aren't named, such as most elements' outer s, or in no orbital, as between the atoms. Most metals' empty p shells aren't projected on, so their neighbours' counts and shares take in part of that weight.", "These states are calculated without spin–orbit coupling, which would split Se 4p.", "The remaining notes are on the crystal's structure and ground state.", "r²SCAN can choose the wrong magnetic order, or give one to a crystal that really has none."], "caution": "The crystal's structure or ground state is in some doubt; see the notes after the results.", "structure": {"cell": {"a": 19.059, "b": 3.664, "c": 8.987, "beta": 106.44}, "sites": [["Na", "2a", 0, 0, 0], ["Cr", "2d", 0, 0.5, 0.5], ["Cr", "4i", 0.1561, 0, 0.4664], ["Cr", "4i", 0.2044, 0, 0.8338], ["Se", "4i", 0.0774, 0, 0.6475], ["Se", "4i", 0.2629, 0, 0.3469], ["Se", "4i", 0.3303, 0, 0.0119], ["Se", "4i", 0.4211, 0, 0.6892]], "relaxed_in": "r²SCAN", "starting_structure": "a calculated one from the Materials Project"}, "values": {"filled_shells": {"Cr 3d": {"electrons_per_atom": 4.7, "centre_eV": -2.4, "lower_mark_eV": -5.0, "upper_mark_eV": -1.1}, "Se 4p": {"electrons_per_atom": 4.6, "centre_eV": -3.09, "lower_mark_eV": -5.1, "upper_mark_eV": -1.1}}, "shares_within_0.3_eV_of_the_valence_band_top_percent": {"Se 4p": 78, "Cr 3d": 19, "the rest": 3}, "shares_within_0.3_eV_of_the_conduction_band_bottom_percent": {"Cr 3d": 58, "Se 4p": 32, "the rest": 10}, "shares_of_the_highest_filled_state_percent": {"Se 4p": 81, "Cr 3d": 16, "the rest": 3}, "shares_of_the_lowest_empty_state_percent": {"Cr 3d": 58, "Se 4p": 29, "the rest": 13}, "other_spins_edge_below_the_valence_band_top_eV": 0.33, "other_spins_edge_above_the_conduction_band_bottom_eV": 0.57, "top_and_bottom_have_opposite_spins": false}, "ground_state": {"method": "r²SCAN", "program": "our DFT code", "energy_above_hull_meV_per_atom": 15, "magnetic_order": "ferromagnetic"}, "notes_on_the_results": {"notes": ["The remaining notes are on the crystal's structure and ground state.", "Without a U, the gap in r²SCAN of a compound with moments on an open d shell can be several times too narrow."]}, "run_times": {"this_property": ["Our DFT code, r²SCAN single point with density of states (14 atoms, 256 k-points, 1,792-point k-mesh for the density of states, spin-polarised): 6.2 min on 16 vCPUs (AMD EPYC)."]}}